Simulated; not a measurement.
{"formula": "Ac4B4Br5", "space_group": "C2/m", "property": "electric field gradients and quadrupole couplings", "method": {"name": "r²SCAN+rVV10", "program": "dft", "known_error": "In our tests on 74 crystals, 83 quadrupole couplings of various elements lay typically 10% from the measured ones, and within 25% four times in five, though small ones can be far off."}, "notes": ["The gradients are for atoms at rest. Vzz is the tensor's principal value of largest size. A coupling is the size of eQVzz/h, for the isotope's tabulated quadrupole moment Q (Stone, IAEA, INDC(NDS)-0833, 2021). A site's number counts its element's sites in the structure's order.", "We haven't compared a gradient at Ac1 and Ac2 with measurement, so the known error doesn't cover it.", "The values leave out spin–orbit coupling."], "caution": "Some of these results are doubtful; see the notes after them.", "values": {"sites": {"Ac1": {"Vzz_1e21_V_per_m2": -20.7, "asymmetry": 0.39}, "Ac2": {"Vzz_1e21_V_per_m2": 26.3, "asymmetry": 0.35}, "B1": {"Vzz_1e21_V_per_m2": 1.56, "asymmetry": 0.9, "isotope": "11B", "quadrupole_coupling_size_MHz": 1.54, "highest_NQR_line_MHz": 0.866}, "B2": {"Vzz_1e21_V_per_m2": -0.79, "asymmetry": 0.9, "isotope": "11B", "quadrupole_coupling_size_MHz": 0.78, "highest_NQR_line_MHz": 0.439}, "Br1": {"Vzz_1e21_V_per_m2": -15.0, "asymmetry": 0.19, "Vzz_axis": "at 85° to its shortest bond (to Ac)", "isotope": "79Br", "quadrupole_coupling_size_MHz": 112, "highest_NQR_line_MHz": 56.2}, "Br2": {"Vzz_1e21_V_per_m2": -6.35, "asymmetry": 0.53, "Vzz_axis": "at 73° to its shortest bond (to Ac)", "isotope": "79Br", "quadrupole_coupling_size_MHz": 47.4, "highest_NQR_line_MHz": 24.8}, "Br3": {"Vzz_1e21_V_per_m2": 4.2, "asymmetry": 0.35, "Vzz_axis": "at 63° to its shortest bond (to Ac)", "isotope": "79Br", "quadrupole_coupling_size_MHz": 31.4, "highest_NQR_line_MHz": 16.0}}}, "structure": {"cell": {"a": 17.825, "b": 4.366, "c": 10.03, "beta": 120.98}, "sites": [["Ac", "4i", 0.1578, 0, 0.2338], ["Ac", "4i", 0.4382, 0, 0.1957], ["B", "4g", 0, 0.3161, 0], ["B", "4i", 0.0228, 0, 0.9286], ["Br", "2c", 0, 0, 0.5], ["Br", "4i", 0.241, 0, 0.847], ["Br", "4i", 0.3525, 0, 0.5488]], "relaxed_in": "r²SCAN+rVV10", "starting_structure": "a guess, made by putting other elements into another crystal's structure, and relaxing or resizing it with learned potentials"}, "ground_state": {"method": "r²SCAN+rVV10", "program": "dft", "energy_above_hull_meV_per_atom": 0, "magnetic_order": "none"}, "notes_on_the_results": {"notes": ["By Löwdin's projections, Br1's p orbital along the axis of Vzz holds 1.88 electrons, and the two across it 1.75 each on average; Br2's p orbital along the axis of Vzz holds 1.80 electrons, and the two across it 1.74 each on average; Br3's p orbital along the axis of Vzz holds 1.72 electrons, and the two across it 1.76 each on average. These counts move charge from anions to cations, so they compare only between sites with like neighbours, and to about 0.03 electron. In our tests an imbalance of under 0.2 electron followed the gradient poorly.", "At Ac1, Ac2, B1 and B2, a coarser mesh of k-points may change the gradient by up to a quarter, or by 0.04 × 10²¹ V/m² where it is small.", "Where the asymmetry is near 1, Vzz's sign and axis say little.", "The remaining notes are on the crystal's structure and ground state.", "The crystal's relaxation moved far from the starting structure.", "The crystal's relaxation began in space group C2/m with 26 atoms in the primitive cell, and ended within 0.03 Å of a smaller cell in that group."]}, "run_times": {"this_property": ["r²SCAN+rVV10 single point with electric field gradients, 2 runs (13 atoms): 47 s (675 k-points) and 47 s (288 k-points) on 16 vCPUs (Intel Xeon).", "r²SCAN+rVV10 single point (13 atoms, 288 k-points): 38 s on 16 vCPUs (Intel Xeon).", "Together these used 35 vCPU-minutes."]}}